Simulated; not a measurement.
{"formula": "LaNi2SnSb", "space_group": "P4/nmm", "property": "Bader charges", "method": {"name": "r²SCAN, with Bader's analysis of the density", "program": "our DFT code", "known_error": "In our tests on over 100 crystals, our DFT code's and VASP's mean charges of an element differed by 0.01 e in the median, and by about 0.3 e at most, in perchlorates, where our DFT code's match a calculation with all the electrons."}, "notes": ["A Bader charge is not an oxidation state: in a salt it's usually smaller, and in an alloy it also counts how the atoms share the space.", "Our own script averages the atoms' charges, and gives any maximum of the density on a bond between two like atoms of a non-metal or metalloid to those atoms.", "Electrons between the atoms, as in an electride, count as an atom's unless the density has a maximum there.", "The values leave out spin–orbit coupling."], "caution": "The crystal's structure or ground state is in some doubt; see the notes after the results.", "structure": {"origin_choice": 2, "cell": {"a": 4.531, "c": 9.943}, "sites": [["La", "2c", 0.25, 0.25, 0.2402], ["Ni", "2a", 0.75, 0.25, 0], ["Ni", "2c", 0.25, 0.25, 0.6171], ["Sn", "2c", 0.25, 0.25, 0.8762], ["Sb", "2b", 0.75, 0.25, 0.5]], "relaxed_in": "r²SCAN", "starting_structure": "a calculated one from the Open Quantum Materials Database"}, "values": {"mean_charges_e": {"La": 1.53, "Ni": -0.51, "Sn": -0.28, "Sb": -0.22}, "mean_basin_volumes_Å3": {"La": 22.4, "Ni": 16.2, "Sn": 23.8, "Sb": 23.5}}, "ground_state": {"method": "r²SCAN", "program": "our DFT code", "energy_above_hull_meV_per_atom": 109, "magnetic_order": "none"}, "notes_on_the_results": {"notes": ["The remaining notes are on the crystal's structure and ground state.", "Another structure of this formula, one from OQMD in space group P4/nmm too but with its atoms arranged differently, lies 101 meV per atom below the crystal."]}, "run_times": {"this_property": ["Our DFT code, r²SCAN single point with Bader charges (10 atoms, 432 k-points): 18 s on 4 vCPUs (AMD EPYC)."]}}